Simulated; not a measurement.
{"formula": "Ba8RhAu2Sb", "space_group": "P2/m", "property": "plasma frequency and Fermi velocity", "method": {"name": "r²SCAN", "program": "The DFT code and BoltzTraP2 26.3.1", "known_error": "In our tests on 28 metals, its plasma frequencies missed the measured ones by 13% in the median and were mostly too high, most of all in the magnets Fe and FeSn, at 1.7 and 2.6 times the measured."}, "notes": ["BoltzTraP2 interpolated the bands from 5620 irreducible k-points. The sums over the Fermi surface are at 300 K, without spin–orbit coupling. The plasma frequency is Drude's, unscreened. All electrons are taken to have one mean free path λ, which isn't calculated. Correlations that make electrons heavier are left out."], "structure": {"cell": {"a": 7.698, "b": 9.747, "c": 7.843, "beta": 90.17}, "sites": [["Ba", "2m", 0.2669, 0, 0.693], ["Ba", "2n", 0.2753, 0.5, 0.6649], ["Ba", "4o", 0.2124, 0.2238, 0.176], ["Rh", "1a", 0, 0, 0], ["Au", "2l", 0.5, 0.2453, 0.5], ["Sb", "1b", 0, 0.5, 0]], "relaxed_in": "r²SCAN", "starting_structure": "a calculated one from the Alexandria database"}, "values": {"plasma_frequency_eV": 1.3, "rms_fermi_velocity_1e5_m_per_s": 2.4, "resistivity_times_mean_free_path_1e-16_ohm_m2": 74.7, "lowest_plasma_frequency_eV": 1.04, "highest_plasma_frequency_eV": 1.51, "resistivity_times_mean_free_path_along_best_axis_1e-16_ohm_m2": 55.1, "resistivity_times_mean_free_path_along_worst_axis_1e-16_ohm_m2": 110}, "ground_state": {"method": "r²SCAN", "program": "dft", "energy_above_hull_meV_per_atom": 70, "magnetic_order": "none"}, "notes_on_the_results": {"notes": ["The plasma frequency is 1.51 eV at 19° from the normal to the bc plane, 1.32 at 19° from c and 1.04 along b, with a root mean square of 1.30. On their own k-mesh, these sums have 0.55 states per eV and atom at the Fermi level.", "The resistivity times λ is 55.1 × 10⁻¹⁶ Ω m² at 16° from the normal to the bc plane, 77.4 at 16° from c and 110 along b, with a harmonic mean of 74.7."]}, "run_times": {"this_property": ["r²SCAN single point with band energies, 15 runs (12 atoms, 72 k-points): from 13 s (bands at 40 k-points) to 99 s (bands at 1,405 k-points) on 16 vCPUs (AMD EPYC), summing to 14 min.", "BoltzTraP2, band interpolation and Boltzmann transport, 5 runs (12 atoms, 6 bands): from 2 s (40 irreducible k-points) to 20 s (2,030 irreducible k-points) on 4 vCPUs (AMD EPYC), summing to 32 s.", "BoltzTraP2, band interpolation and Boltzmann transport (12 atoms, 6 bands, 5,620 irreducible k-points): 66 s on 32 vCPUs (AMD EPYC).", "Together these used 4.3 vCPU-hours."]}}